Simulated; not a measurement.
{"formula": "Pt2AuSi4", "space_group": "R-3m", "property": "Bader charges", "method": {"name": "r²SCAN, with Bader's analysis of the density", "program": "our DFT code", "known_error": "In our tests on over 100 crystals, our DFT code's and VASP's mean charges of an element differed by 0.01 e in the median, and by about 0.3 e at most, in perchlorates, where our DFT code's match a calculation with all the electrons."}, "notes": ["Sites are numbered by element in the order of the structure's list, and are given only where an element's atoms differ by 0.05 e or more.", "A Bader charge is not an oxidation state: in a salt it's usually smaller, and in an alloy it also counts how the atoms share the space.", "Our own script averages the atoms' charges, and gives any maximum of the density on a bond between two like atoms of a non-metal or metalloid to those atoms.", "Electrons between the atoms, as in an electride, count as an atom's unless the density has a maximum there.", "The values leave out spin–orbit coupling."], "structure": {"cell": {"a": 3.946, "c": 25.863}, "sites": [["Pt", "6c", 0, 0, 0.1038], ["Au", "3a", 0, 0, 0], ["Si", "6c", 0, 0, 0.1977], ["Si", "6c", 0, 0, 0.3929]], "relaxed_in": "r²SCAN", "starting_structure": "a calculated one from the Alexandria database"}, "values": {"mean_charges_e": {"Pt": -1.84, "Au": -0.47, "Si": 1.04}, "charges_of_unlike_sites_e": {"Si1": 1.35, "Si2": 0.73}, "mean_basin_volumes_Å3": {"Pt": 22.5, "Au": 22.0, "Si": 12.3}}, "ground_state": {"method": "r²SCAN", "program": "our DFT code", "energy_above_hull_meV_per_atom": 51, "magnetic_order": "none"}, "run_times": {"this_property": ["Our DFT code, r²SCAN single point with Bader charges (7 atoms, 800 k-points): 20 s on 4 vCPUs (AMD EPYC)."]}}